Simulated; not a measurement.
{"material": "amorphous B₆₇H₂₇C₆ at 2.210 g/cm³", "family": "covalent amorphous films", "design": {"base": "B", "second": "H", "second_percent": 27, "third": "C", "third_percent": 6, "fourth": null, "fourth_percent": 0, "packing": 102}, "nominal_atomic_percent": {"B": 67.0, "C": 6.0, "H": 27.0}, "method": "One cell of this glass, which learned potentials quenched from the melt and DFT then relaxed. One cell's values scatter about the glass's. Springs hindered gas molecules from forming while it was hot, and where there is Si they also hinder any O from bonding to C or H. The density is an input. So fast a quench leaves far more dangling bonds than a real film has, and the composition may really crystallise or unmix. VASP then calculated the cells in r²SCAN+rVV10 at one k-point, without spin. A cell counts as relaxed if no force is over 0.15 eV/Å. A learned potential proposes how the ions follow a strain or a field, and directions in which it slides are pinned. That can leave one cell's modulus a fifth too high. The moduli are Voigt's averages, an upper bound. Neighbours are counted within 0.4 Å of the sum of their covalent radii but not across four-membered rings, and their means are over the atoms other than hydrogen. The mean bond length averages each kind of bond's median, and leaves out bonds to hydrogen. The formation energy is from the elements' crystals and molecules, whose runs had their own cutoff and k-meshes, with no correction. The electrons' responses are plain r²SCAN's. The spectrum is of independent electrons on a finer mesh, with the empty bands raised by HSE06's shift. The index is at 633 nm, from ε∞ in a finite field, with that spectrum's dispersion. A defect's absorption can pull a cell's index below √ε∞.", "check_against_measurements": {"summary": "Against measurements on deposited films, at their measured densities, this method's mean error, and its root-mean-square error in a change, were: Young's modulus 15% high and 31% (9 cases, and 4 with no value); index 31% high and 76% (10 cases, and 7 with no value); dielectric constant κ 4% low and 23% (13 cases, and 1 with no value). Over amorphous materials of all sorts, they were 1% high and 2% for 50 bond lengths, and 1% high and 13% for 53 coordination numbers. The index did no better than predicting no change. No formation energy or thermal conductivity was compared.", "properties": {"Young's modulus": {"bar": "missed, with an error in a change of 31%, against a bar of 22% and 143% for predicting no change", "least_change_taken_as_resolved": "37%"}, "dielectric constant κ": {"bar": "missed, with an error in a change of 23%, against a bar of 15% and 40% for predicting no change", "least_change_taken_as_resolved": "27%"}, "mean bond length": {"bar": "missed, with an error in a change of 2.7% among films, against a bar of 2% and 22% for predicting no change", "least_change_taken_as_resolved": "4%"}, "mean coordination number": {"bar": "missed, with an error in a change of 13% (15% among films), against a bar of 10% and 69% for predicting no change", "least_change_taken_as_resolved": "17%"}}, "failed": {"refractive index": "an error in a change of 76%, against a bar of 3.5% and 18% for predicting no change"}}, "atoms_in_the_cell": {"B": 83, "C": 7, "H": 33}, "density_g_per_cm3": 2.21, "youngs_modulus_gpa": 306.305, "mean_coordination": 6.133, "mean_bond_length_angstrom": 1.762, "formation_energy_ev_per_atom": 0.176, "pressure_gpa": 13.136, "bulk_modulus_gpa": 181.349, "shear_modulus_gpa": 125.69, "hse06_gap_between_levels_at_gamma_ev": 0.868, "failures": ["It gave no response to a field. Its ε∞ was very uneven or far too large, as a level in the gap can make it, and is left out."], "structure_from_the_learned_potential": {"cubic_cell_side_angstrom": 9.135, "positions_angstrom": {"B": [[7.994, 2.356, 1.362], [7.344, 6.796, 5.029], [1.889, 1.337, 8.685], [6.147, 0.46, 7.822], [8.95, 8.36, 7.797], [0.256, 9.027, 1.371], [2.319, 7.371, 6.047], [4.981, 6.911, 3.794], [0.464, 4.575, 2.611], [4.811, 0.96, 4.03], [6.764, 6.234, 7.812], [2.641, 8.762, 5.025], [8.255, 8.11, 6.144], [5.037, 9.062, 9.119], [1.765, 9.133, 0.55], [4.385, 0.009, 7.471], [6.575, 5.688, 6.121], [4.101, 7.917, 5.827], [6.932, 5.658, 2.864], [2.29, 6.694, 3.059], [6.513, 7.35, 6.362], [4.167, 5.437, 4.458], [7.227, 8.196, 7.579], [1.612, 7.397, 4.48], [6.005, 1.003, 5.191], [0.783, 7.368, 6.844], [2.315, 8.512, 3.34], [2.815, 8.883, 6.726], [5.435, 6.11, 1.9], [4.801, 3.27, 6.577], [1.743, 2.885, 0.462], [1.832, 4.551, 3.53], [0.381, 6.799, 8.427], [5.204, 3.437, 2.552], [8.096, 0.742, 0.782], [1.811, 2.264, 2.223], [8.333, 5.601, 8.395], [3.641, 6.178, 5.944], [3.925, 8.423, 1.141], [6.134, 4.626, 1.748], [3.906, 7.844, 8.583], [8.942, 3.298, 0.263], [5.68, 8.838, 6.264], [2.426, 5.857, 4.653], [5.111, 3.846, 4.347], [7.727, 4.895, 7.052], [3.711, 7.679, 2.678], [0.586, 2.325, 8.268], [0.266, 0.555, 8.704], [0.217, 5.617, 6.911], [0.015, 7.24, 1.244], [3.715, 4.231, 3.197], [1.561, 6.806, 0.473], [8.194, 5.335, 5.483], [5.029, 9.105, 2.507], [3.011, 1.236, 7.407], [3.3, 2.486, 6.239], [2.21, 1.097, 5.872], [6.543, 4.051, 3.383], [8.056, 1.958, 8.773], [4.388, 4.712, 1.666], [5.137, 4.965, 5.782], [4.325, 0.956, 1.157], [7.89, 7.255, 8.914], [5.133, 1.747, 2.379], [0.398, 3.152, 1.796], [6.362, 0.864, 3.339], [3.805, 2.745, 7.959], [6.703, 8.316, 2.728], [4.038, 8.577, 4.077], [7.72, 8.278, 1.358], [4.083, 2.543, 3.654], [4.719, 2.281, 5.196], [6.727, 8.727, 0.072], [2.672, 1.322, 1.111], [0.116, 1.465, 2.363], [8.694, 5.977, 2.422], [6.766, 2.435, 2.482], [3.972, 6.0, 2.806], [1.623, 0.491, 2.261], [9.087, 6.777, 5.445], [1.22, 6.004, 1.973], [5.665, 2.901, 7.97]], "C": [[3.726, 4.795, 0.267], [6.829, 1.859, 7.803], [0.757, 1.507, 5.499], [6.537, 7.012, 3.658], [2.626, 7.875, 0.283], [2.858, 3.74, 8.796], [2.564, 3.064, 3.372]], "H": [[0.587, 2.562, 5.287], [2.28, 4.254, 8.029], [5.563, 6.901, 1.066], [3.251, 5.691, 6.965], [0.058, 1.267, 6.281], [8.588, 4.587, 0.078], [0.485, 4.407, 3.852], [4.553, 4.947, 8.717], [7.339, 3.103, 3.599], [7.393, 0.086, 3.426], [8.745, 1.378, 3.412], [7.668, 5.797, 1.743], [6.709, 4.377, 0.773], [7.215, 2.01, 6.802], [0.45, 0.946, 4.638], [1.677, 5.506, 0.872], [5.809, 6.003, 8.434], [8.707, 6.818, 3.229], [0.739, 2.855, 7.241], [1.099, 4.836, 6.875], [4.328, 6.824, 8.235], [2.509, 3.361, 6.065], [4.72, 2.279, 8.762], [4.393, 4.47, 6.688], [7.637, 3.747, 7.155], [2.185, 2.819, 4.375], [5.911, 3.846, 8.61], [0.369, 7.504, 4.323], [1.704, 4.902, 4.993], [8.232, 9.055, 5.463], [3.227, 5.747, 0.214], [8.367, 4.365, 4.85], [7.045, 1.587, 5.169]]}}, "structure_relaxed_by_dft": {"cubic_cell_side_angstrom": 9.135, "positions_angstrom": {"B": [[7.97, 2.328, 1.356], [7.311, 6.757, 5.034], [1.939, 1.312, 8.687], [6.134, 0.416, 7.829], [8.977, 8.322, 7.85], [0.306, 9.002, 1.356], [2.371, 7.379, 6.118], [4.973, 6.873, 3.754], [0.399, 4.552, 2.544], [4.784, 0.973, 4.007], [6.769, 6.228, 7.834], [2.61, 8.766, 5.026], [8.295, 8.123, 6.205], [5.024, 9.067, 9.121], [1.833, 9.089, 0.552], [4.395, 0.025, 7.446], [6.559, 5.67, 6.13], [4.095, 7.885, 5.853], [6.905, 5.69, 2.844], [2.288, 6.584, 3.108], [6.541, 7.37, 6.391], [4.128, 5.4, 4.429], [7.243, 8.133, 7.64], [1.621, 7.364, 4.558], [5.987, 1.008, 5.164], [0.768, 7.333, 6.856], [2.319, 8.478, 3.353], [2.834, 8.934, 6.723], [5.399, 6.128, 1.856], [4.814, 3.283, 6.518], [1.764, 2.869, 0.463], [1.849, 4.712, 3.299], [0.39, 6.758, 8.452], [5.217, 3.402, 2.449], [8.16, 0.705, 0.779], [1.821, 2.266, 2.184], [8.345, 5.549, 8.41], [3.643, 6.146, 5.971], [3.778, 8.524, 1.156], [6.167, 4.639, 1.755], [3.945, 7.808, 8.597], [8.88, 3.268, 0.236], [5.647, 8.783, 6.187], [2.348, 5.767, 4.663], [5.16, 3.883, 4.438], [7.716, 4.864, 7.071], [3.686, 7.664, 2.669], [0.623, 2.295, 8.285], [0.319, 0.514, 8.716], [0.201, 5.567, 6.923], [0.034, 7.241, 1.238], [3.774, 4.216, 3.158], [1.546, 6.752, 0.497], [8.157, 5.31, 5.478], [5.107, 9.106, 2.529], [3.029, 1.268, 7.392], [3.274, 2.53, 6.217], [2.234, 1.17, 5.82], [6.509, 4.046, 3.395], [8.021, 1.943, 8.779], [4.419, 4.715, 1.594], [5.048, 5.061, 5.839], [4.383, 0.966, 1.122], [7.919, 7.253, 8.953], [5.082, 1.73, 2.406], [0.383, 3.111, 1.762], [6.391, 0.913, 3.372], [3.806, 2.737, 7.954], [6.706, 8.331, 2.726], [4.032, 8.549, 4.082], [7.732, 8.238, 1.352], [4.057, 2.578, 3.621], [4.668, 2.289, 5.176], [6.756, 8.716, 0.075], [2.731, 1.231, 1.143], [0.121, 1.429, 2.336], [8.676, 6.005, 2.394], [6.758, 2.404, 2.517], [3.983, 5.948, 2.78], [1.631, 0.472, 2.292], [9.088, 6.758, 5.484], [1.244, 5.897, 1.976], [5.663, 2.917, 7.953]], "C": [[3.732, 4.8, 0.209], [6.794, 1.828, 7.816], [0.76, 1.568, 5.449], [6.543, 7.029, 3.681], [2.628, 7.795, 0.243], [2.848, 3.736, 8.782], [2.557, 3.128, 3.302]], "H": [[0.592, 2.624, 5.219], [2.251, 4.216, 7.998], [5.466, 6.903, 0.995], [2.979, 5.745, 6.913], [0.088, 1.336, 6.267], [8.622, 4.599, 0.139], [0.591, 4.477, 3.777], [4.554, 4.956, 8.653], [7.384, 3.155, 3.543], [7.423, 0.085, 3.382], [8.728, 1.322, 3.369], [7.636, 5.879, 1.744], [6.81, 4.375, 0.824], [7.21, 1.915, 6.809], [0.42, 0.986, 4.612], [1.662, 5.483, 0.799], [5.842, 6.007, 8.5], [8.717, 6.791, 3.254], [0.783, 2.828, 7.254], [1.088, 4.789, 6.905], [4.378, 6.823, 8.145], [2.507, 3.422, 6.012], [4.759, 2.35, 8.787], [4.354, 4.48, 6.727], [7.626, 3.709, 7.168], [2.138, 3.008, 4.301], [5.929, 3.883, 8.565], [0.369, 7.444, 4.394], [1.608, 5.065, 5.268], [8.27, 9.076, 5.533], [3.237, 5.753, 0.165], [8.399, 4.37, 4.822], [6.931, 1.726, 5.302]]}}, "run_times": ["melt and quenches on learned NEPs in LAMMPS, and an anneal on PET-MAD-S 1.6, 6 runs (121 to 126 atoms): 6,567 to 9,365 s each on 4 vCPUs (AMD EPYC).", "r²SCAN+rVV10 relaxation in VASP, 6 runs (121 to 126 atoms): 470 to 808 s each on 16 vCPUs (AMD EPYC, Intel Xeon).", "r²SCAN response to a field in VASP, 4 runs (121 to 124 atoms): 704 to 1,126 s each on 16 vCPUs (AMD EPYC, Intel Xeon).", "r²SCAN+rVV10 force constants in VASP, 4 runs (121 to 124 atoms): 552 to 822 s each on 16 vCPUs (AMD EPYC).", "r²SCAN+rVV10 elastic constants in VASP, 6 runs (121 to 126 atoms): 513 to 1,199 s each on 16 vCPUs (AMD EPYC, Intel Xeon).", "HSE06 levels in VASP, 4 runs (121 to 124 atoms): 38 to 62 s each on 16 vCPUs (AMD EPYC, Intel Xeon).", "r²SCAN optical spectrum in VASP, 4 runs (121 to 124 atoms): 198 to 285 s each on 16 vCPUs (AMD EPYC, Intel Xeon)."]}